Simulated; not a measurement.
{"formula": "ScNiAl5", "space_group": "P4/mmm", "property": "Bader charges", "method": {"name": "r²SCAN, with Bader's analysis of the density", "program": "our DFT code", "known_error": "In our tests on over 100 crystals, our DFT code's and VASP's mean charges of an element differed by 0.01 e in the median, and by about 0.3 e at most, in perchlorates, where our DFT code's match a calculation with all the electrons."}, "notes": ["Sites are numbered by element in the order of the structure's list, and are given only where an element's atoms differ by 0.05 e or more.", "A Bader charge is not an oxidation state: in a salt it's usually smaller, and in an alloy it also counts how the atoms share the space.", "Our own script averages the atoms' charges, and gives any maximum of the density on a bond between two like atoms of a non-metal or metalloid to those atoms.", "Electrons between the atoms, as in an electride, count as an atom's unless the density has a maximum there."], "structure": {"cell": {"a": 4.12, "c": 6.622}, "sites": [["Sc", "1a", 0, 0, 0], ["Ni", "1b", 0, 0, 0.5], ["Al", "1c", 0.5, 0.5, 0], ["Al", "4i", 0, 0.5, 0.301]], "relaxed_in": "r²SCAN", "starting_structure": "a calculated one from the Open Quantum Materials Database"}, "values": {"mean_charges_e": {"Sc": 1.29, "Ni": -3.66, "Al": 0.48}, "charges_of_unlike_sites_e": {"Al1": -0.43, "Al2": 0.7}, "mean_basin_volumes_Å3": {"Sc": 11.3, "Ni": 28.9, "Al": 14.4}}, "ground_state": {"method": "r²SCAN", "program": "our DFT code", "energy_above_hull_meV_per_atom": 11, "magnetic_order": "none"}, "run_times": {"this_property": ["Our DFT code, r²SCAN single point with Bader charges (7 atoms, 720 k-points): 23 s on 4 vCPUs (AMD EPYC)."]}}